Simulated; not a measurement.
{"formula": "Cs4ZnSb2", "space_group": "R-3m", "property": "Bader charges", "method": {"name": "r²SCAN+rVV10, with Bader's analysis of the density", "program": "our DFT code", "known_error": "In our tests on over 100 crystals, our DFT code's and VASP's mean charges of an element differed by 0.01 e in the median, and by about 0.3 e at most, in perchlorates, where our DFT code's match a calculation with all the electrons."}, "notes": ["A Bader charge is not an oxidation state: in a salt it's usually smaller, and in an alloy it also counts how the atoms share the space.", "Our own script averages the atoms' charges, and gives any maximum of the density on a bond between two like atoms of a non-metal or metalloid to those atoms.", "The values leave out spin–orbit coupling.", "The remaining notes are on the crystal's structure and ground state.", "The gap in r²SCAN+rVV10 is typically 20 to 30% too narrow, by our tests."], "structure": {"cell": {"a": 6.429, "c": 30.19}, "sites": [["Cs", "6c", 0, 0, 0.2076], ["Cs", "6c", 0, 0, 0.3693], ["Zn", "3a", 0, 0, 0], ["Sb", "6c", 0, 0, 0.0817]], "relaxed_in": "r²SCAN+rVV10", "starting_structure": "a calculated one from the Open Quantum Materials Database"}, "values": {"mean_charges_e": {"Cs": 0.7, "Zn": -0.11, "Sb": -1.35}, "mean_basin_volumes_Å3": {"Cs": 45.4, "Zn": 28.1, "Sb": 64.7}}, "ground_state": {"method": "r²SCAN+rVV10", "program": "our DFT code", "energy_above_hull_meV_per_atom": 0, "magnetic_order": "none"}, "notes_on_the_results": {"notes": ["The basins leave out 6% of the cell, where the density is under 0.001 electrons per bohr³."]}, "run_times": {"this_property": ["Our DFT code, r²SCAN+rVV10 single point with Bader charges (7 atoms, 108 k-points): 36 s on 4 vCPUs (Intel Xeon)."]}}